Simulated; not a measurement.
{"formula": "In2BP3O12", "space_group": "P6_3/m", "property": "an insulator's quasiparticle gap, as photoemission measures it", "method": {"name": "a repeat of G₀W₀, starting from the crystal as relaxed in r²SCAN", "program": "VASP 6.6.1", "settings": {"start": "r²SCAN"}, "as_run": ["G₀W₀ was repeated only on a coarser k-mesh and with the smaller bases, with no estimate of the repeat's own error. The corrections for finer meshes and for the largest basis are our DFT code's in both results, and are unchecked."], "by_quantity": ["band gap, least direct gap: G₀W₀ from r²SCAN"], "the_first_calculation_in_general": "One step of many-body perturbation theory corrects a starting functional's band edges for screened exchange and correlation. Excitons, phonons and spin–orbit coupling, which usually lower absorption edges, are left out. Started from r²SCAN it averaged 0.1 eV above 24 simple solids' measured gaps, and started from HSE06 0.3, scattering by 0.2. From r²SCAN, shallow filled d levels left gaps too narrow, by 1.4 eV in CuCl and 0.5 in ZnO, probably partly because our basis is incomplete. Our DFT code calculates the quasiparticle levels. Our own scripts extrapolate them in plane waves and k-points, interpolate the corrections onto the crystal's denser bands, and for heavy atoms may estimate spin–orbit coupling from its effect in r²SCAN."}, "notes": ["VASP repeated G₀W₀ from r²SCAN on the ground state's structure, with its own PAW files, on 1 k-point. VASP also repeated the runs that extrapolate the basis, up to a cutoff of 165 eV in the screening, on a coarse mesh. The corrections for finer meshes and higher cutoffs are our DFT code's."], "caution": "Some of these results are doubtful; see the notes after them.", "values": {"band_gap_by_G₀W₀_from_r²SCAN_in_eV": 7.49, "least_direct_gap_by_G₀W₀_from_r²SCAN_in_eV": 7.49, "excess_of_the_least_direct_gap_over_the_band_gap_by_G₀W₀_from_r²SCAN_in_eV": 0}, "structure": {"cell": {"a": 8.205, "c": 7.8}, "sites": [["In", "4f", "1/3", "2/3", 0.0447], ["B", "2a", 0, 0, 0.25], ["P", "6h", 0.3501, 0.0417, 0.25], ["O", "6h", 0.0612, 0.1878, 0.25], ["O", "6h", 0.1244, 0.5131, 0.25], ["O", "12i", 0.1542, 0.735, 0.5866]], "relaxed_in": "r²SCAN", "starting_structure": "a measured one from the Crystallography Open Database"}, "notes_on_the_results": {"notes": ["Band gap by G₀W₀: 7.49 eV with VASP's runs in place of those of our DFT code, against 7.51 from our DFT code alone.", "G₀W₀ was repeated only on a coarser k-mesh and with the smaller bases, with no estimate of the repeat's own error. The corrections for finer meshes and for the largest basis are our DFT code's in both results, and are unchecked."]}, "run_times": {"this_calculation": ["VASP, G₀W₀@r²SCAN quasiparticle energies with their ground state, 2 runs (36 atoms, 1 k-point): 8.2 min (1,168 bands, 100 eV screening cutoff) and 8.4 min (1,248 bands, 105 eV screening cutoff) on 16 vCPUs (AMD EPYC).", "VASP, G₀W₀@r²SCAN quasiparticle energies with their ground state (36 atoms, 1 k-point, 2,340 bands, 165 eV screening cutoff): 5.7 h on 60 vCPUs (Intel Xeon).", "Together these used 346 vCPU-hours."]}}